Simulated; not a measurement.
{"formula": "SrNi2Fe2O7", "space_group": "I4/mmm", "property": "relaxed structure and formation energy", "method": {"name": "r²SCAN+U (U = 2.4 eV on Ni and 2.5 eV on Fe)", "program": "dft", "known_error": "On oxides and halides with a U in our tests, it missed measured formation enthalpies by 0.03 eV per atom and volumes by 1% on average. Its competing phases and elements may have used any of our builds. Put on one zero, their energies agreed within 0.13 meV per atom in nine of ten, but about one magnetic run in fifty ended in another state."}, "notes": ["A learned potential took the relaxation's first steps, and DFT finished it. No distortion of lower symmetry was looked for, except any that an order of spins or orbitals brings, so the crystal may be unstable against one.", "The hull is built from a list of measured and predicted phases of these elements, in the same method. Most of those were relaxed by a learned potential and then loosely by DFT, which in a few left the potential's cell as it was.", "The energies of the metals with a U, and of O₂, F₂ and Cl₂, each have a shift that is fitted to measured formation enthalpies.", "The states at the Fermi level are averaged over about 0.1 eV.", "A label such as O1 counts that element's sites, in the structure's order.", "The formation energy is relative to fcc Sr (ferromagnetic in r²SCAN, unlike the real metal; the moments lower that metal by about 8 meV per Sr atom), Ni's fitted energy, Fe's fitted energy and O₂'s fitted energy.", "Our list of phases has no other structure of this formula, so none was compared.", "r²SCAN+U can choose the wrong magnetic order, or give one to a crystal that really has none."], "caution": "Some of these results are doubtful; see the notes after them.", "values": {"formation_energy_eV_per_atom": -1.621, "energy_above_hull_meV_per_atom": 90, "band_gap_eV": 0.0, "states_at_fermi_level_per_eV_per_atom": 0.19, "unenhanced_sommerfeld_coefficient_mJ_per_K2_per_mol_of_atoms": 0.45, "density_g_per_cm3": 5.57, "volume_Å3_per_atom": 10.64, "magnetic_order": "antiferromagnetic", "kind_of_order_is_decided_in_this_method": true, "net_moment_μB_per_formula_unit": 0.0, "dimensions_of_bonding": 3, "is_polar": false, "nearest_neighbours_Å": {"Fe–O": 1.84, "Ni–O": 2.0, "Sr–O": 2.79}, "neighbours": {"Sr": "12 O (8 at 2.79 and 4 at 2.85 Å) [SrO₁₂ cuboctahedron]", "Ni": "6 O (2 at 2.00 and 4 at 2.02 Å) [NiO₆ octahedron, angles 85 to 95°]", "Fe": "6 O (1 at 1.84, 1 at 1.94 and 4 at 2.01 Å) [FeO₆ octahedron]", "O1": "2 Fe at 1.84 Å (180° apart) and 4 Sr at 2.85 Å", "O2": "1 Fe at 1.94 Å and 4 Ni at 2.02 Å", "O3": "1 Ni at 2.00 Å, 2 Fe at 2.01 Å and 2 Sr at 2.79 Å"}, "shortest_distances_of_other_pairs_Å": {"Ni–Ni": 2.85, "Ni–Fe": 2.91, "Sr–Fe": 3.39, "Fe–Fe": 3.68}, "lowest_mixture_of_other_formulas": [{"formula": "NiFe2O4", "space_group": "Imma", "share_of_atoms": 0.583, "formation_energy_eV_per_atom": -1.598, "structure_is_from": "the Materials Project"}, {"formula": "SrNiO3", "space_group": "Pnma", "share_of_atoms": 0.417, "formation_energy_eV_per_atom": -1.87, "structure_is_from": "our own calculations"}], "energy_above_that_mixture_meV_per_atom": 90}, "structure": {"cell": {"a": 4.025, "c": 15.767}, "sites": [["Sr", "2a", 0, 0, 0], ["Ni", "4d", 0, 0.5, 0.25], ["Fe", "4e", 0, 0, 0.3832], ["O", "2b", 0, 0, 0.5], ["O", "4e", 0, 0, 0.2601], ["O", "8g", 0, 0.5, 0.1229]], "relaxed_in": "r²SCAN+U (U = 2.4 eV on Ni and 2.5 eV on Fe)", "before_relaxation": {"source": "a calculated one from the Alexandria database", "space_group": "I4/mmm", "cell": {"a": 4.026, "c": 16.364}, "sites": [["Sr", "2a", 0, 0, 0], ["Ni", "4d", 0, 0.5, 0.25], ["Fe", "4e", 0, 0, 0.3844], ["O", "2b", 0, 0, 0.5], ["O", "4e", 0, 0, 0.263], ["O", "8g", 0, 0.5, 0.1201]]}}, "notes_on_the_results": {"notes": ["Through its 12 O, Sr shares faces with 4 Sr and 8 Fe, and corners with 4 Sr and 8 Ni. Through its 6 O, Ni shares edges with 4 Ni and 4 Fe, and corners with 4 Sr and 4 Ni (Ni–O–Ni 171°). Through its 6 O, Fe shares faces with 4 Sr, edges with 4 Ni, and corners with 5 Fe (Fe–O–Fe 175 to 180°).", "In its magnetic order, a distortion strains the crystal by up to 2.6% and shifts atoms by up to 0.06 Å, which is averaged out in the structure that is given. Before that averaging, Fe has 6 O at 1.84 to 2.08 Å; Ni has 6 O at 1.97 to 2.07 Å.", "Occupations of the d shells' natural orbitals, out of 1 for each spin, with U = 2.5 eV on Fe and 2.4 eV on Ni: Ni, majority 1.00 × 3, 0.99, 0.88 and minority 0.99 × 3, 0.22, 0.17; Fe, majority 1.00 × 3, 0.97, 0.87 and minority 0.31, 0.27, 0.15, 0.12 × 2.", "The electrons with a U may settle in several states, and this is the lowest that a search found in this cell.", "The crystal comes out as a metal with its U, which suits insulators: a U favours moments, and an order of charges or orbitals that would open a gap can be missed."]}, "run_times": {"relaxation_and_ground_state": ["The learned potential PET-OMat, first guess at the structure, which DFT may not use (12 atoms): 9 s on 4 vCPUs (AMD EPYC).", "r²SCAN+U single point, 18 runs (spin-polarised): from 10 s (12 atoms, 64 k-points) to 32 s (24 atoms, 72 k-points, light settings) on 4 vCPUs (AMD EPYC), summing to 5.3 min.", "r²SCAN+U single point, 16 runs (spin-polarised): from 11 s (24 atoms, 72 k-points, light settings) to 59 s (24 atoms, 400 k-points) on 16 vCPUs (AMD EPYC), summing to 6.0 min.", "r²SCAN+U search for the lowest filling of the orbitals, 3 runs (spin-polarised, light settings): from 23 s (24 atoms, 10 k-points) to 79 s (12 atoms, 20 k-points) on 4 vCPUs (AMD EPYC), summing to 2.8 min.", "r²SCAN+U relaxation, 10 runs (spin-polarised): from 11 s (12 atoms, 400 k-points, 5 steps) to 2.2 min (24 atoms, 400 k-points, 6 steps) on 16 vCPUs (AMD EPYC), summing to 8.3 min.", "r²SCAN+U single point (12 atoms, 144 k-points, light settings): 13 s on 4 vCPUs (AMD EPYC).", "r²SCAN+U single point with band energies (24 atoms, 400 k-points, bands at 282 k-points, spin-polarised): 1.9 min on 16 vCPUs (AMD EPYC).", "Together these used 4.9 vCPU-hours."]}}